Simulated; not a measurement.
{"formula": "C24H30Fe4O14", "space_group": "P-1", "property": "magnetocrystalline anisotropy and orbital moments", "method": {"name": "r²SCAN with spin–orbit coupling, by second variation with a local stand-in for r²SCAN's exchange–correlation kernel in the spins' response", "program": "dft", "known_error": "On insulators with first-row d³ or high-spin d⁵ ions in our tests, it missed the measured anisotropy by up to 0.35 meV per magnetic atom."}, "notes": ["Orbital moments are means over a site's atoms, within atomic spheres, in second variation, and positive where parallel to the atom's spin.", "The finest k-mesh has 256 points, with 336 empty bands and a smearing of 0.05 eV.", "The anisotropy is for 0 K, and includes the dipolar energy. We haven't tested the orbital moments against measurements.", "The remaining notes are on the crystal's structure and ground state.", "Without a U, the gap in r²SCAN+rVV10 of a compound with moments on an open d shell can be several times too narrow.", "r²SCAN+rVV10 can choose the wrong magnetic order, or give one to a crystal that really has none."], "caution": "Some of these results are doubtful; see the notes after them.", "structure": {"cell": {"a": 4.968, "b": 11.872, "c": 12.373, "alpha": 61.89, "beta": 86.18, "gamma": 91.61}, "sites": [["Fe", "2i", 0.0217, 0.1393, 0.3913], ["Fe", "2i", 0.4324, 0.9876, 0.6252], ["H", "2i", 0.1035, 0.8037, 0.1882], ["H", "2i", 0.0983, 0.8034, 0.9859], ["H", "2i", 0.1215, 0.4212, 0.543], ["H", "2i", 0.1309, 0.4808, 0.9471], ["H", "2i", 0.2164, 0.1582, 0.9699], ["H", "2i", 0.2296, 0.0315, 0.8492], ["H", "2i", 0.2863, 0.491, 0.3282], ["H", "2i", 0.3062, 0.6575, 0.3973], ["H", "2i", 0.2896, 0.4183, 0.1659], ["H", "2i", 0.3386, 0.9208, 0.0768], ["H", "2i", 0.3222, 0.4339, 0.8527], ["H", "2i", 0.3299, 0.2753, 0.0755], ["H", "2i", 0.3441, 0.656, -0.006], ["H", "2i", 0.3834, 0.5498, 0.6291], ["H", "2i", 0.4211, 0.315, 0.7114], ["C", "2i", -0.0028, 0.8758, 1.0013], ["C", "2i", 0.0151, 0.0026, 0.8798], ["C", "2i", 0.1045, 0.0244, 0.215], ["C", "2i", 0.122, 0.8938, 0.1018], ["C", "2i", 0.2546, 0.2611, 0.5283], ["C", "2i", 0.3158, 0.3889, 0.5245], ["C", "2i", 0.337, 0.4662, 0.9217], ["C", "2i", 0.392, 0.7019, 0.7627], ["C", "2i", 0.4306, 0.4859, 0.3931], ["C", "2i", 0.4569, 0.3645, 0.0341], ["C", "2i", 0.4924, 0.6179, 0.3819], ["C", "2i", 0.4922, 0.4079, 0.1322], ["O", "2i", 0.0566, 0.9309, 0.7307], ["O", "2i", 0.0704, 0.2567, 0.4644], ["O", "2i", 0.1469, 0.6991, 0.7459], ["O", "2i", 0.2463, 0.9896, 0.487], ["O", "2i", 0.3473, 0.0106, 0.2327], ["O", "2i", 0.3933, 0.1696, 0.5916], ["O", "2i", 0.4459, 0.1993, 0.3019]], "relaxed_in": "r²SCAN+rVV10", "starting_structure": "a measured one from the Crystallography Open Database"}, "values": {"anisotropy_constant_MJ_per_m3": 0.35, "anisotropy_energy_meV_per_magnetic_atom": 0.35, "easy_axis": "[1 −0.69 0.04]", "hard_axis": "[1 0.27 0.01]", "direction_is_clear_of_the_known_error": false, "orbital_moments_μB": {"spins along [1 −0.69 0.04]": {"Fe1": 0.038, "Fe2": 0.039}, "spins along [−0.28 −0.46 1]": {"Fe1": 0.026, "Fe2": 0.028}}}, "ground_state": {"method": "r²SCAN+rVV10", "program": "dft", "energy_above_hull_meV_per_atom": 104, "magnetic_order": "antiferromagnetic"}, "notes_on_the_results": {"notes": ["In the calculated order, spins are parallel out to 2.75 Å, and opposed in all of the Fe2–Fe2 pairs at 3.00 Å and in all of the Fe1–Fe1 pairs at 3.12 Å. An element's sites are numbered as they come in the structure. The real crystal's pattern can be another.", "Spin–orbit coupling is added to the collinear state by second variation. In r²SCAN the spin moments within atomic spheres are Fe1 ±3.60, Fe2 ±3.63, O1 ±0.07, O2 ±0.04, O3 ±0.04, O4 ±0.04, O5 ±0.04, O6 ±0.04, O7 ±0.06 μB. Without spin–orbit coupling, and on a rough k-mesh, the gap is about 0.8 eV.", "The easiest direction comes out as [1 −0.69 0.04]. Spins along [−0.28 −0.46 1] cost 0.346 meV per magnetic atom more, and along [1 0.27 0.01], the hardest, 0.516. The barrier between the first two is K = 0.346 MJ/m³. In our tests on insulators semilocal functionals have missed by as much as this K, so which direction is easiest is in some doubt.", "In meV per magnetic atom, the energy along [−0.28 −0.46 1] less that along [1 −0.69 0.04] is made of +0.263 from spin–orbit coupling in second variation and +0.083 from the dipolar fields of every atom's moment, an anion's too (without a sample's shape). Half the change in each element's spin–orbit energy is Fe +0.258, H +0.000, C +0.000, O +0.001. That splits what two elements cause together equally between them, and would add up to the first part if second order were exact."]}, "run_times": {"this_property": ["r²SCAN single point with force-theorem magnetic anisotropy, 2 runs (72 atoms, 32 k-points, spin-polarised): 7.2 min and 37 min (256-point k-mesh for the non-self-consistent bands) on 16 vCPUs (AMD EPYC).", "pymatgen, Ewald sums of magnetic dipoles: 1 s on 4 vCPUs (AMD EPYC).", "Together these used 12 vCPU-hours."]}}